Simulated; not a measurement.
{"material": "Pm-3m ZrRh₃(100) on P6₃/mmc C(0001)", "family": "joints between two conductors", "design": {"substrate": "C P6_3/mmc", "film": "ZrRh3", "fit": 1}, "method": "One abrupt interface between two stoichiometric slabs in vacuum, at 0 K, with the film strained to the substrate. Indices are on the axes of each space group's standard setting. Each crystal was relaxed beforehand in r²SCAN+rVV10 in VASP. The learned potential PET-MAD ranked its faces and endings, and with D3 chose the arrangement, and but for magnetic metals and some other magnets set the film's thinning and inner displacements and each slab's far face, which DFT holds as they are. r²SCAN+rVV10 in our DFT code (PAW, 480 eV, dipole correction) relaxed up to 6 Å on each side of the interface, and the same atoms of each slab alone, for up to three pairs of endings. The values are those of the pair with the highest work of separation less the cost of its two cuts, which is the potential's less what the bare slabs gain in DFT.", "check_against_measurements": {"summary": "The works were compared with published values for 30 pairs. The 6 pairs of solid elements, whose values rest on estimated surface energies, were 0.27 J/m² off (root mean square), but the 24 of a metal on a carbide, nitride or boride, mostly measured as liquid drops and then raised by 28% (the median by which the solid metals' calculated surface energies exceed their liquids' measured surface tensions), were 1.3 J/m² too high on average, and their differences hardly beat predicting none (1.15 against 1.26 J/m²). The work functions of 41 faces, nearly all of elements, were 0.31 eV off, and 0.11 eV too low on average. Works between other compounds, and the distance, are unchecked. About a fifth of the library was added after this comparison: most of its magnets, ordered alloys and semimetals, every crystal of over 24 atoms, and those with Pr, Nd or a noble gas.", "properties": {"work of separation": {"bar": "missed, with an error in a change of 1.18 J/m², against a bar of 0.45 and 1.44 for predicting no change", "least_change_taken_as_resolved": "1.45 J/m²"}, "contact potential": {"bar": "missed, with an error in a change of 0.41 eV, against a bar of 0.30 and 0.82 for predicting no change", "least_change_taken_as_resolved": "0.45 eV"}}}, "warnings": ["Nothing tests how far the two crystals would react in time, or whether this interface could be grown. Other faces, endings or oxygen contents can give very different values."], "caution": "Some of these results are doubtful; see the notes after them.", "substrate": {"formula": "C", "space_group": "P6_3/mmc", "lattice_lengths_A": [2.456, 2.456, 6.64], "face": "(0001)", "cells_in_the_ending": 1, "outer_planes_before_relaxing": "C₂, C₂ at 3.3 Å", "bare_work_function_eV": 4.29}, "film": {"formula": "ZrRh3", "space_group": "Pm-3m", "lattice_lengths_A": [3.922, 3.922, 3.922], "face": "(100)", "cells_in_the_ending": 1, "outer_planes_before_relaxing": "ZrRh, Rh₂ at 2.0 Å", "on_the_relaxed_bare_face": "each element's outermost atom lies at a depth of 0.0 Å for Rh and 0.1 Å for Zr", "note": "The lattice lengths are the unstrained crystal's, and the bare levels the strained film's.", "bare_work_function_eV": 4.55}, "fit": "5 cells of ZrRh₃(100) on 15 of C(0001), with [02-1] along [7-5-20], in 78.4 Å² and 180 atoms; the film is strained by +2.9% and −1.0% in the plane and −0.8% along its normal", "values": {"work_of_separation_J_per_m2": 1.23, "shortest_distance_across_A": 2.21, "contact_potential_eV": 0.26}, "standard_errors": {"contact_potential_eV": 0.25}, "definitions": {"work_of_separation_J_per_m2": "The energy to part the interface into two relaxed slabs, with the film still strained.", "shortest_distance_across_A": "The shortest distance between an atom of the substrate and one of the film.", "contact_potential_eV": "The film's work function less the substrate's, on the bare faces that join.", "standard_errors": "Rough allowances for tied endings, a field in a slab, charge in r²SCAN's bands or a semimetal's gap on the k-mesh. They aren't statistical, and leave out the method's own error."}, "search": ["the learned potential PET-MAD, with D3's dispersion, relaxed 32 placings of 2 pairs of endings, and has a work of separation of 1.00 J/m² for this one", "C ends, before relaxing and in one cell of its face, in C₂, C₂ at 3.3 Å", "ZrRh₃ ends, before relaxing and in one cell of its face, in ZrRh, Rh₂ at 2.0 Å"], "other_endings": ["in the same DFT with ZrRh₃ ending in Rh₂, ZrRh at 2.0 Å, which ranks 0.16 J/m² behind: contact potential +0.48 eV and work of separation 1.05 J/m², with a bare work function of 4.76 eV for ZrRh₃ and Rh–C nearest across (its joined cell's furthest atom, of C, moved 0.31 Å)"], "bonding": "shortest distance across 2.21 Å (Rh–C, the film's atom first); contacts within 1.17 times their covalent radii and 0.7 Å of both atoms' shortest: Rh–C 12.8 per nm² at 2.21–2.34 Å, Zr–C 17.9 per nm² at 2.50–2.71 Å", "structure": {"cell_A": [[-2.456, 8.508, 0.0], [-8.596, -2.127, 0.0], [0.0, 0.0, 35.84]], "symbols": "C C C C C C C C C C C C C C C C C C C C C C C C C C C C C C C C C C C C C C C C C C C C C C C C C C C C C C C C C C C C C C C C C C C C C C C C C C C C C C C C C C C C C C C C C C C C C C C C C C C C C C C C C C C C C C C C C C C C C C C C Rh Rh Zr Rh Rh Rh Zr Rh Rh Rh Zr Rh Rh Rh Zr Rh Rh Rh Zr Rh Rh Rh Zr Rh Rh Rh Zr Rh Rh Rh Zr Rh Rh Rh Zr Rh Rh Rh Zr Rh Rh Rh Zr Rh Rh Rh Zr Rh Rh Rh Zr Rh Rh Rh Zr Rh Rh Rh Zr Rh", "substrate_atoms": 120, "positions_from_the_learned_potential_A": [[-7.39, -0.0, 6.81], [-7.39, 1.41, 6.81], [-7.37, -0.0, 10.31], [-6.15, 0.71, 10.32], [-7.35, 0.01, 13.8], [-7.35, 1.43, 13.81], [-7.33, -0.03, 17.25], [-6.1, 0.69, 17.19], [-8.62, 2.12, 6.81], [-8.62, 3.54, 6.81], [-8.6, 2.12, 10.31], [-7.37, 2.83, 10.32], [-8.57, 2.14, 13.82], [-8.57, 3.55, 13.82], [-8.56, 2.12, 17.27], [-7.34, 2.82, 17.26], [-9.84, 4.25, 6.81], [-9.84, 5.67, 6.81], [-9.83, 4.25, 10.31], [-8.6, 4.96, 10.32], [-9.8, 4.26, 13.8], [-9.8, 5.68, 13.79], [-9.81, 4.25, 17.2], [-8.58, 4.96, 17.26], [-4.93, -0.0, 6.81], [-4.93, 1.41, 6.81], [-4.92, -0.0, 10.31], [-3.69, 0.71, 10.32], [-4.89, 0.01, 13.79], [-4.89, 1.43, 13.8], [-4.88, -0.01, 17.03], [-3.65, 0.7, 17.05], [-6.16, 2.12, 6.81], [-6.16, 3.54, 6.81], [-6.15, 2.12, 10.31], [-4.92, 2.83, 10.32], [-6.12, 2.14, 13.81], [-6.12, 3.55, 13.81], [-6.1, 2.11, 17.35], [-4.87, 2.82, 17.31], [-7.39, 4.25, 6.81], [-7.39, 5.67, 6.81], [-7.37, 4.25, 10.31], [-6.15, 4.96, 10.32], [-7.34, 4.26, 13.81], [-7.35, 5.68, 13.8], [-7.34, 4.26, 17.32], [-6.11, 4.96, 17.13], [-8.62, 6.38, 6.81], [-6.16, -0.71, 6.81], [-8.6, 6.38, 10.31], [-7.37, 7.09, 10.32], [-8.57, 6.39, 13.8], [-6.12, -0.7, 13.8], [-8.56, 6.38, 17.1], [-7.34, 7.08, 17.03], [-2.48, -0.0, 6.81], [-2.48, 1.41, 6.81], [-2.46, -0.0, 10.31], [-1.23, 0.71, 10.32], [-2.43, 0.01, 13.79], [-2.43, 1.42, 13.79], [-2.42, -0.01, 17.13], [-1.19, 0.69, 17.06], [-3.7, 2.12, 6.81], [-3.7, 3.54, 6.81], [-3.69, 2.12, 10.31], [-2.46, 2.83, 10.32], [-3.66, 2.13, 13.8], [-3.66, 3.55, 13.81], [-3.64, 2.11, 17.13], [-2.42, 2.81, 17.13], [-4.93, 4.25, 6.81], [-4.93, 5.67, 6.81], [-4.92, 4.25, 10.31], [-3.69, 4.96, 10.32], [-4.89, 4.25, 13.81], [-4.89, 5.67, 13.79], [-4.89, 4.25, 17.13], [-3.67, 4.95, 17.12], [-6.16, 6.38, 6.81], [-3.7, -0.71, 6.81], [-6.15, 6.38, 10.31], [-4.92, 7.09, 10.32], [-6.12, 6.39, 13.79], [-3.66, -0.7, 13.78], [-6.12, 6.37, 17.05], [-4.89, 7.07, 17.13], [-0.02, -0.0, 6.81], [-8.62, -0.71, 6.81], [-2.46, 8.51, 10.31], [-7.37, -1.42, 10.32], [-8.57, -2.12, 13.78], [-8.57, -0.7, 13.79], [-11.02, 6.36, 17.03], [-7.34, -1.44, 17.1], [-1.25, 2.12, 6.81], [-1.25, 3.54, 6.81], [-1.23, 2.12, 10.31], [-8.6, 0.71, 10.32], [-1.2, 2.14, 13.8], [-1.2, 3.56, 13.82], [-1.2, 2.1, 17.12], [-8.57, 0.68, 17.31], [-2.48, 4.25, 6.81], [-2.48, 5.67, 6.81], [-2.46, 4.25, 10.31], [-9.83, 2.83, 10.32], [-2.43, 4.26, 13.81], [-2.43, 5.68, 13.8], [-2.44, 4.23, 17.31], [-9.8, 2.83, 17.35], [-3.7, 6.38, 6.81], [-3.7, 7.79, 6.81], [-3.69, 6.38, 10.31], [-2.46, 7.09, 10.32], [-3.66, 6.38, 13.79], [-3.66, 7.8, 13.79], [-3.66, 6.36, 17.05], [-2.43, 7.07, 17.03], [-9.41, 1.19, 29.02], [-0.94, 0.55, 29.03], [-2.29, 2.05, 27.2], [-8.06, -0.29, 27.23], [-9.41, 1.2, 25.27], [-0.94, 0.56, 25.27], [-2.3, 2.04, 23.36], [-8.06, -0.3, 23.33], [-9.43, 1.17, 21.42], [-0.94, 0.55, 21.35], [-2.3, 2.03, 19.57], [-8.03, -0.23, 19.49], [-6.46, 3.74, 29.02], [-6.59, 0.98, 29.03], [-7.94, 2.47, 27.2], [-5.12, 2.26, 27.23], [-6.47, 3.75, 25.27], [-6.59, 0.98, 25.27], [-7.94, 2.47, 23.37], [-5.11, 2.26, 23.33], [-6.45, 3.77, 21.42], [-6.57, 0.98, 21.41], [-7.94, 2.47, 19.68], [-5.14, 2.31, 19.49], [-9.16, 6.72, 29.02], [-9.29, 3.96, 29.03], [-10.64, 5.45, 27.2], [-7.82, 5.24, 27.23], [-9.17, 6.73, 25.27], [-9.29, 3.96, 25.27], [-10.65, 5.45, 23.36], [-7.82, 5.24, 23.33], [-9.17, 6.72, 21.35], [-9.31, 3.96, 21.42], [-10.65, 5.45, 19.56], [-7.85, 5.16, 19.49], [-3.76, 0.77, 29.02], [-6.34, 6.51, 29.03], [-5.24, -0.5, 27.2], [-4.87, 7.79, 27.23], [-3.77, 0.77, 25.27], [-6.35, 6.51, 25.27], [-5.24, -0.51, 23.36], [-4.87, 7.79, 23.31], [-3.77, 0.77, 21.36], [-6.35, 6.51, 21.35], [-5.23, -0.51, 19.56], [-4.87, 7.79, 19.42], [-3.51, 6.3, 29.02], [-3.64, 3.53, 29.03], [-4.99, 5.03, 27.2], [-2.17, 4.81, 27.23], [-3.52, 6.3, 25.27], [-3.64, 3.54, 25.27], [-4.99, 5.03, 23.36], [-2.18, 4.81, 23.33], [-3.51, 6.3, 21.36], [-3.64, 3.53, 21.38], [-4.98, 5.03, 19.57], [-2.14, 4.76, 19.49]], "relaxed_positions_A": [[-7.39, -0.0, 6.81], [-7.39, 1.41, 6.81], [-7.37, -0.0, 10.31], [-6.15, 0.71, 10.32], [-7.45, 0.04, 13.63], [-7.45, 1.46, 13.65], [-7.34, -0.02, 17.03], [-6.11, 0.7, 16.94], [-8.62, 2.12, 6.81], [-8.62, 3.54, 6.81], [-8.6, 2.12, 10.31], [-7.37, 2.83, 10.32], [-8.68, 2.17, 13.65], [-8.68, 3.58, 13.65], [-8.57, 2.13, 17.02], [-7.36, 2.82, 17.02], [-9.84, 4.25, 6.81], [-9.84, 5.67, 6.81], [-9.83, 4.25, 10.31], [-8.6, 4.96, 10.32], [-9.91, 4.3, 13.63], [-9.9, 5.71, 13.61], [-9.81, 4.26, 16.95], [-8.58, 4.97, 17.03], [-4.93, -0.0, 6.81], [-4.93, 1.41, 6.81], [-4.92, -0.0, 10.31], [-3.69, 0.71, 10.32], [-5.0, 0.04, 13.61], [-4.99, 1.45, 13.63], [-4.9, 0.0, 16.77], [-3.67, 0.7, 16.84], [-6.16, 2.12, 6.81], [-6.16, 3.54, 6.81], [-6.15, 2.12, 10.31], [-4.92, 2.83, 10.32], [-6.22, 2.17, 13.65], [-6.22, 3.58, 13.65], [-6.12, 2.11, 17.12], [-4.89, 2.84, 17.12], [-7.39, 4.25, 6.81], [-7.39, 5.67, 6.81], [-7.37, 4.25, 10.31], [-6.15, 4.96, 10.32], [-7.45, 4.29, 13.64], [-7.45, 5.71, 13.62], [-7.34, 4.26, 17.11], [-6.11, 4.97, 16.91], [-8.62, 6.38, 6.81], [-6.16, -0.71, 6.81], [-8.6, 6.38, 10.31], [-7.37, 7.09, 10.32], [-8.68, 6.42, 13.61], [-6.22, -0.67, 13.61], [-8.57, 6.39, 16.85], [-7.35, 7.09, 16.76], [-2.48, -0.0, 6.81], [-2.48, 1.41, 6.81], [-2.46, -0.0, 10.31], [-1.23, 0.71, 10.32], [-2.54, 0.04, 13.6], [-2.54, 1.46, 13.62], [-2.43, -0.0, 16.86], [-1.2, 0.7, 16.81], [-3.7, 2.12, 6.81], [-3.7, 3.54, 6.81], [-3.69, 2.12, 10.31], [-2.46, 2.83, 10.32], [-3.77, 2.17, 13.63], [-3.77, 3.58, 13.64], [-3.66, 2.12, 16.95], [-2.43, 2.82, 16.92], [-4.93, 4.25, 6.81], [-4.93, 5.67, 6.81], [-4.92, 4.25, 10.31], [-3.69, 4.96, 10.32], [-5.0, 4.29, 13.63], [-4.99, 5.71, 13.62], [-4.89, 4.26, 16.92], [-3.67, 4.96, 16.95], [-6.16, 6.38, 6.81], [-3.7, -0.71, 6.81], [-6.15, 6.38, 10.31], [-4.92, 7.09, 10.32], [-6.22, 6.42, 13.61], [-3.76, -0.67, 13.6], [-6.12, 6.38, 16.81], [-4.89, 7.08, 16.85], [-0.02, -0.0, 6.81], [-8.62, -0.71, 6.81], [-2.46, 8.51, 10.31], [-7.37, -1.42, 10.32], [-8.68, -2.09, 13.6], [-8.68, -0.67, 13.62], [-11.03, 6.37, 16.76], [-7.35, -1.43, 16.85], [-1.25, 2.12, 6.81], [-1.25, 3.54, 6.81], [-1.23, 2.12, 10.31], [-8.6, 0.71, 10.32], [-1.31, 2.17, 13.62], [-1.31, 3.58, 13.64], [-1.21, 2.11, 16.91], [-8.58, 0.7, 17.1], [-2.48, 4.25, 6.81], [-2.48, 5.67, 6.81], [-2.46, 4.25, 10.31], [-9.83, 2.83, 10.32], [-2.54, 4.3, 13.64], [-2.54, 5.71, 13.63], [-2.44, 4.24, 17.12], [-9.8, 2.84, 17.12], [-3.7, 6.38, 6.81], [-3.7, 7.79, 6.81], [-3.69, 6.38, 10.31], [-2.46, 7.09, 10.32], [-3.77, 6.42, 13.61], [-3.76, 7.84, 13.6], [-3.66, 6.37, 16.84], [-2.43, 7.08, 16.77], [-9.42, 1.2, 28.77], [-0.95, 0.56, 28.78], [-2.3, 2.06, 26.95], [-8.08, -0.28, 26.98], [-9.43, 1.21, 25.02], [-0.95, 0.57, 25.03], [-2.31, 2.04, 23.1], [-8.08, -0.29, 23.1], [-9.46, 1.18, 21.18], [-0.93, 0.55, 21.08], [-2.33, 2.02, 19.3], [-8.06, -0.19, 19.18], [-6.47, 3.75, 28.77], [-6.6, 0.99, 28.78], [-7.95, 2.48, 26.95], [-5.13, 2.27, 26.98], [-6.48, 3.76, 25.02], [-6.6, 0.99, 25.03], [-7.95, 2.48, 23.11], [-5.13, 2.27, 23.11], [-6.45, 3.78, 21.17], [-6.57, 0.97, 21.15], [-7.95, 2.48, 19.42], [-5.15, 2.32, 19.24], [-9.18, 6.73, 28.77], [-9.3, 3.97, 28.78], [-10.65, 5.46, 26.95], [-7.83, 5.25, 26.98], [-9.18, 6.74, 25.02], [-9.3, 3.97, 25.03], [-10.65, 5.47, 23.1], [-7.82, 5.25, 23.1], [-9.18, 6.74, 21.05], [-9.33, 3.99, 21.15], [-10.65, 5.45, 19.23], [-7.85, 5.15, 19.18], [-3.77, 0.78, 28.77], [-6.36, 6.52, 28.78], [-5.25, -0.49, 26.95], [-4.88, 7.8, 26.98], [-3.78, 0.78, 25.02], [-6.36, 6.52, 25.03], [-5.26, -0.51, 23.1], [-4.88, 7.8, 23.09], [-3.8, 0.74, 21.09], [-6.39, 6.54, 21.08], [-5.25, -0.48, 19.23], [-4.88, 7.8, 19.07], [-3.53, 6.31, 28.77], [-3.66, 3.54, 28.78], [-5.0, 5.04, 26.95], [-2.18, 4.82, 26.98], [-3.53, 6.31, 25.02], [-3.66, 3.54, 25.03], [-5.0, 5.05, 23.1], [-2.18, 4.82, 23.11], [-3.51, 6.35, 21.09], [-3.66, 3.54, 21.13], [-4.98, 5.07, 19.3], [-2.16, 4.77, 19.25]], "largest_force_eV_per_A": 0.107}, "notes_on_the_results": {"warnings": ["C has few states at its Fermi level, which its faces, strain or doping can therefore move, and it's calculated without spin–orbit coupling. On this k-mesh its slab shows a gap of 0.49 eV, within which that level is unsure, and the standard errors allow half of it."]}, "run_times": ["structure search with the learned potential PET-MAD and D3 (180 atoms): 1,162 s on 16 vCPUs (AMD EPYC).", "r²SCAN+rVV10 relaxation of a slab in our DFT code, 7 runs (60 to 180 atoms): 71 to 1,288 s each on 16 vCPUs (Intel Xeon).", "r²SCAN+rVV10 single point of a slab in our DFT code, 2 runs (180 atoms): 357 to 622 s each on 60 vCPUs (Intel Xeon).", "r²SCAN+rVV10 single point of a slab in our DFT code, 3 runs (60 to 120 atoms): 99 to 173 s each on 16 vCPUs (Intel Xeon)."]}